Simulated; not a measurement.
{"formula": "Na2Hf2SnTe6", "space_group": "C2/m", "property": "orbital make-up of the electronic states", "method": {"name": "r²SCAN+rVV10, with Löwdin's projections of the states", "program": "our DFT code", "known_error": "In our tests on 61 crystals, our DFT code and VASP agreed within 0.05 eV on a centre and 1 point on a share nine times in ten, but another choice of orbitals often changes a share by 10 to 60% of itself, and typically moves a centre by 0.1 eV, or by 0.3 for an early metal's d and 0.7 for a metal's p."}, "notes": ["Our DFT code projects the states on free atoms' orbitals, made orthogonal by Löwdin's method, and our own script averages over energy, so counts and shares are approximate.", "A shell's centre is the mean energy of the middle 80% of its filled states, over all its element's atoms, and its marks are the means around their 10% and 90% points. Its count includes its share of the bonds, so a formally empty shell has one too.", "Energies are from the valence-band top, and states are counted down to −17 eV. A shell may have gaps between its marks, so its centre is a mean and needn't be a level. Weight in a distant band can pull a mark far out, and the centre too.", "The shares of the highest filled and the lowest empty state are means over any states that are degenerate with them. Those within 0.3 eV can differ, since a flatter band nearby can outweigh that state.", "The rest of the states lies in shells that aren't named, such as most elements' outer s, or in no orbital, as between the atoms. Most metals' empty p shells aren't projected on, so their neighbours' counts and shares take in part of that weight.", "These states are calculated without spin–orbit coupling, which would split Hf 5d, Sn 5p and Te 5p.", "The remaining notes are on the crystal's structure and ground state.", "Without spin–orbit coupling, a narrow gap in r²SCAN+rVV10 of a compound of Sb, Te, Hg or Tl can be too wide as well as too narrow."], "values": {"filled_shells": {"Hf 5d": {"electrons_per_atom": 2.7, "centre_eV": null, "lower_mark_eV": null, "upper_mark_eV": -1.1}, "Sn 5s": {"electrons_per_atom": 1.9, "centre_eV": -5.64, "lower_mark_eV": -9.3, "upper_mark_eV": -0.5}, "Sn 5p": {"electrons_per_atom": 1.9, "centre_eV": null, "lower_mark_eV": null, "upper_mark_eV": -2.0}, "Te 5s": {"electrons_per_atom": 1.8, "centre_eV": -10.99, "lower_mark_eV": -11.7, "upper_mark_eV": -8.8}, "Te 5p": {"electrons_per_atom": 4.6, "centre_eV": -2.49, "lower_mark_eV": -4.2, "upper_mark_eV": -0.9}}, "shares_within_0.3_eV_of_the_valence_band_top_percent": {"Te 5p": 59, "Hf 5d": 19, "Sn 5s": 18, "Sn 5p": 1, "Te 5s": 1, "the rest": 3}, "shares_within_0.3_eV_of_the_conduction_band_bottom_percent": {"Hf 5d": 76, "Te 5p": 13, "Sn 5p": 1, "Te 5s": 1, "the rest": 10}, "shares_of_the_highest_filled_state_percent": {"Te 5p": 63, "Sn 5s": 17, "Hf 5d": 17, "Te 5s": 1, "the rest": 3}, "shares_of_the_lowest_empty_state_percent": {"Hf 5d": 75, "Te 5p": 12, "the rest": 13}}, "structure": {"cell": {"a": 7.335, "b": 12.841, "c": 7.691, "beta": 107.66}, "sites": [["Na", "4g", 0, 0.1552, 0], ["Hf", "4h", 0, 0.3321, 0.5], ["Sn", "2c", 0, 0, 0.5], ["Te", "4i", 0.2891, 0, 0.2723], ["Te", "8j", 0.2495, 0.1771, 0.727]], "relaxed_in": "r²SCAN+rVV10", "starting_structure": "a calculated one from the Alexandria database"}, "ground_state": {"method": "r²SCAN+rVV10", "program": "our DFT code", "energy_above_hull_meV_per_atom": 13, "magnetic_order": "none"}, "notes_on_the_results": {"notes": ["Part of Hf 5d lies far down, among the s bands, which pull its lower mark down to −8.7 eV, and can pull its centre too, which comes out at −3.03 eV, so neither is given as a value.", "Part of Sn 5p lies far down, among the s bands, which pull its lower mark down to −11.0 eV, and can pull its centre too, which comes out at −4.13 eV, so neither is given as a value."]}, "run_times": {"this_property": ["Our DFT code, r²SCAN+rVV10 single point with density of states (11 atoms, 4×4×4 k-mesh, 648-point k-mesh for the density of states): 50 s on 16 vCPUs (Intel Xeon)."]}}